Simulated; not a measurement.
{"formula": "Fe2ZnC", "space_group": "R-3m", "property": "magnetocrystalline anisotropy and orbital moments", "method": {"name": "r²SCAN with spin–orbit coupling, in the projected form, by second variation, summed by tetrahedra", "program": "dft", "known_error": "On 20 ferromagnetic metals in our tests, given their measured structures and orders, it had the measured easy direction for 16 and the anisotropy constant within a factor of two for 10, but another order can reverse its sign. r²SCAN has no unique form for spins that can tilt. On 60 random magnets with small cells, in the DFT code but with smearing, older PAW data and coarser k-meshes, the spin–orbit part in its multicollinear form, which we trust less, differed from the projected form's by a median of 21%, and had the other sign for 6. In the projected form, second variation came within 10% of self-consistent runs for 56 of the 58 of those that had both."}, "notes": ["The anisotropy is for 0 K, and includes the dipolar energy. We haven't tested the orbital moments against measurements.", "The remaining notes are on the crystal's structure and ground state.", "r²SCAN puts the magnetic metals Cr, Fe and Co too low in energy beside many of their compounds, so one that has been made can seem unstable, most of all where that element is among its competing phases.", "r²SCAN can give a metal moments that are too large, or that the real one lacks, and can choose the wrong order."], "structure": {"cell": {"a": 2.791, "c": 18.763}, "sites": [["Fe", "6c", 0, 0, 0.2217], ["Zn", "3a", 0, 0, 0], ["C", "3b", 0, 0, 0.5]], "relaxed_in": "r²SCAN", "starting_structure": "a calculated one from the Alexandria database"}, "values": {"anisotropy_constant_MJ_per_m3": -0.3, "anisotropy_energy_meV_per_magnetic_atom": -0.04, "easy_plane_at_right_angles_to": "c", "direction_is_clear_of_the_k_point_error": true, "orbital_moments_μB": {"spins along c": {"Fe": 0.018}, "spins along a": {"Fe": 0.031}}}, "ground_state": {"method": "r²SCAN", "program": "dft", "energy_above_hull_meV_per_atom": 184, "magnetic_order": "antiferromagnetic"}, "notes_on_the_results": {"notes": ["In the calculated order, spins are parallel out to 3.83 Å, and opposed in all of the Fe–Fe pairs at 4.49 Å and in none at 4.74 Å. The real crystal's pattern can be another.", "Spin–orbit coupling is added to the collinear state by second variation. In r²SCAN the spin moments within atomic spheres are Fe ±1.66, C ±0.12 μB.", "The spins lie in the plane at right angles to c. Along c they cost 0.0396 meV per magnetic atom more, so K = −0.301 MJ/m³, to within about 0.009 from the k-points and how they are summed.", "In meV per magnetic atom, the energy along a less that along c is made of +0.023 from spin–orbit coupling in second variation with smearing, −0.002 from removing the smearing and −0.060 from the dipolar fields between the atoms (without a sample's shape). Half the change in each element's spin–orbit energy is Fe +0.005, Zn +0.016, C +0.000. That splits what two elements cause together equally between them, and would add up to the first part if second order were exact.", "Orbital moments are means over a site's atoms, projected on orthogonalised (Löwdin) atomic orbitals, in second variation, and positive where parallel to the atom's spin.", "The dipolar part is summed over the spin density of the run without spin–orbit coupling. It leaves out each atom's field on itself, taking an atom to be all the points that lie nearest to it. With touching spheres as the atoms, it would be −0.059 meV per magnetic atom, in place of −0.060.", "In its projected form, r²SCAN sees the spin density only along the direction that is being tested, so a tilt of the spins away from that direction has no exchange field.", "The finest k-mesh has 3,872 points. The directions' energies are summed on it by tetrahedra, which have no smearing but converge more slowly with the k-mesh. The density, the spin and orbital moments and the elements' shares have a Gaussian smearing of 0.1 eV. The PAW data and the cutoff, of 561 eV, are the defaults of the DFT code."]}, "run_times": {"this_property": ["r²SCAN single point (8 atoms, 484 k-points, spin-polarised): 13 s on 4 vCPUs (Intel Xeon).", "NumPy and SciPy, dipolar sum over the spin density: 3 s on 4 vCPUs (Intel Xeon).", "r²SCAN single point with force-theorem magnetic anisotropy, continued from the converged state, 2 runs (8 atoms, 484 k-points, spin-polarised): 30 s and 95 s (3,872-point k-mesh for the non-self-consistent bands) on 4 vCPUs (Intel Xeon).", "Together these used 9.4 vCPU-minutes."]}}